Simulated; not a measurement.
{"formula": "Tb4Sb3", "space_group": "I-43d", "property": "dilute substitutional solute", "of": {"solute": "Mn"}, "method": {"name": "r²SCAN+rVV10 supercell, relaxed in a fixed cell and corrected for its strain", "program": "our DFT code", "known_error": "In pure non-magnetic metals, plain r²SCAN missed 22 measured heats of solution by 0.13 eV on average and up to 0.5, 32 changes of volume by 0.6 Å³ and up to 3.8, with transition metals' the worst, and 18 bindings with a vacancy by 0.07 eV and up to 0.2, and all three heats at saturation were 0.3 to 0.7 eV too high; no compound was checked."}, "notes": ["One atom of Mn took the place of one of Sb or Tb in a supercell of 56 atoms that repeats every 13.0 Å, and the atoms were relaxed in the fixed cell. Each of two unlike sites was calculated.", "No site between the atoms was calculated. Each cell was relaxed again after the Mn had been pushed 0.3 Å off its place, so that no symmetry could hold it. That gained no more than 0.02 eV. A lower form may still have been missed. Zero-point motion and the entropy of vibrations are left out. The 4f electrons of Tb are held in the core, so their moments are left out, and their number can't change.", "The values leave out spin–orbit coupling.", "The remaining notes are on the crystal's structure and ground state.", "Tb is calculated as trivalent, with its 4f electrons held in the core, so their moment and levels are left out. Its PAW file is pslibrary's, regenerated with an added f projector that was set by agreement with VASP.", "The ground state's values with spin–orbit coupling are our DFT code's without it, plus the changes that VASP finds in r²SCAN, since our DFT code can't add it with our PAW files that hold 4f electrons in the core."], "values": {"replaces": "Sb", "heat_of_solution_from_its_element_eV": 0.75, "chemical_potential_of_the_replaced_atom_for_that_heat_from_its_element_eV": -2.51, "heat_of_solution_at_saturation_eV": 0.8, "change_of_volume_Å3_per_solute_atom": 0.9, "solute_moment_μB": 4.0}, "structure": {"cell": {"a": 9.162}, "sites": [["Tb", "16c", 0.0718, 0.0718, 0.0718], ["Sb", "12a", 0.375, 0, 0.25]], "relaxed_in": "r²SCAN+rVV10", "starting_structure": "a measured one from the Crystallography Open Database"}, "ground_state": {"method": "r²SCAN+rVV10", "program": "our DFT code", "energy_above_hull_meV_per_atom": 31, "magnetic_order_without_4f_moments": "none"}, "notes_on_the_results": {"notes": ["Its heat of solution on Sb is 0.75 eV, counted from antiferromagnetic δ-Mn (space group Im-3m, lower in r²SCAN+rVV10 than its usual form). By these energies the host lies above a mixture of other phases, and so can't grow in equilibrium. The conditions that those would set stand in for its growth, with a chemical potential, counted from the element at 0 K, of −2.51 eV for Sb. The heat would be 1.71 eV on Tb. At saturation the heat on Sb is 0.80 eV, with chemical potentials, counted from the elements at 0 K, of −0.05 eV for Mn and −2.51 eV for Sb, in equilibrium with solid Tb₅Sb₃ from the Materials Project, solid TbSb from the Materials Project and solid Tb₆Mn₂₃ from the Materials Project. The higher the heat at saturation, the less dissolves. The host lies 31 meV per atom above its competing phases of other formulas, and is taken as level with them for the chemical potentials, which is a convention: setting them by the host and some of those phases could move a heat by many times that much.", "With the Mn on Sb, relaxing moves the nearest atoms: 8 Tb by 0.03 to 0.14 Å inwards. The Mn stays on the site, and as nearest neighbours has 8 Tb at 2.92 to 3.25 Å. By the cell's stress and the host's bulk modulus, each atom of Mn would swell the crystal by 0.9 Å³, or 3% of a mean atom's volume. The Mn has a moment of 3.95 μB. A real solute's may fluctuate or be screened, which this calculation can't show, and its size and heat depend on it. The cell has a net moment of 5.27 μB, against the solute's. The host's largest moments, up to 0.17 μB, are on 4 Tb at 3.1 Å and 4 Tb at 3.3 Å from the solute's site.", "On Tb the Mn would change the volume by −2.6 Å³, has a moment of 4.28 μB, and has 6 Sb at 2.84 to 3.57 Å and 3 Tb at 3.46 Å."]}, "run_times": {"this_property": ["Choice of a supercell: 3 s on 16 vCPUs (AMD EPYC).", "Our DFT code, r²SCAN+rVV10 single point, 7 runs: from 13 s (14 atoms, 500 k-points) to 33 min (56 atoms, 5×5×5 k-mesh, spin-polarised) on 16 vCPUs, summing to 51 min.", "Our DFT code, r²SCAN+rVV10 relaxation in a fixed cell, 8 runs (56 atoms, 16 k-points): from 22 s (4 steps) to 4.9 min (spin-polarised, 5 steps) on 16 vCPUs, summing to 19 min.", "Together these used 19 vCPU-hours.", "Its runs, timed or not, include those on the perfect crystal, but not any shared ones behind its elements' energies and its competing phases."]}}